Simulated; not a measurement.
{"formula": "KBaFeO3", "space_group": "Cmce", "property": "magnetic ordering temperature, exchange couplings and magnons", "method": {"name": "r²SCAN linear response, with a classical Monte Carlo", "program": "The DFT code and UppASD 6.0.2"}, "notes": ["The spins are turned slightly, with all the electrons free to relax, and the energy is mapped on E = −Σ J e·e over pairs of unit vectors, so a positive J favours parallel spins.", "The magnons are from linear spin-wave theory without anisotropy.", "The response leaves out the U with which the crystal was relaxed.", "The Curie–Weiss temperature is much rougher than an ordering temperature, and can have the wrong sign where couplings compete.", "A coupling's neighbours are the number of such pairs that an atom of its first site has, on average.", "With the same couplings, quantum spins S would have mean-field and Curie–Weiss temperatures (S + 1)/S times as large as these classical ones.", "An element's sites are numbered as they come in the structure.", "The remaining notes are on the crystal's structure and ground state.", "In our tests on oxides, the gap in r²SCAN with a U missed measured ones by 0.5 eV on average, and was about as often too wide as too narrow.", "r²SCAN+U can choose the wrong magnetic order, or give one to a crystal that really has none."], "caution": "Some of these results are doubtful; see the notes after them.", "structure": {"cell": {"a": 5.813, "b": 11.56, "c": 12.803}, "sites": [["K", "8f", 0, 0.0479, 0.1416], ["Ba", "8f", 0, 0.1434, 0.5808], ["Fe", "8f", 0, 0.2304, 0.3365], ["O", "8e", 0.25, 0.2685, 0.25], ["O", "8f", 0, 0.0753, 0.3764], ["O", "8f", 0, 0.1703, 0.9511]], "relaxed_in": "r²SCAN+U (U = 2.5 eV on Fe)", "starting_structure": "a measured one from the Crystallography Open Database"}, "values": {"neel_temperature_K": 88, "mean_field_temperature_K": 803, "curie_weiss_temperature_K": -802, "model_keeps_the_order": true, "magnon_bandwidth_meV": 87, "fastest_magnon_speed_km_per_s": 38, "slowest_magnon_speed_km_per_s": 3.4, "mean_spins_with_what_they_induce_μB": {"Fe": 4.78}, "chief_couplings": [{"pair": "Fe–Fe", "distance_Å": 3.65, "neighbours": 2, "spins": "opposed", "J_meV": -102.9}, {"pair": "Fe–Fe", "distance_Å": 6.42, "neighbours": 2, "spins": "opposed", "J_meV": -0.05}, {"pair": "Fe–Fe", "distance_Å": 6.78, "neighbours": 1, "spins": "opposed", "J_meV": -1.3}]}, "ground_state": {"method": "r²SCAN+U", "program": "dft", "energy_above_hull_meV_per_atom": 0, "magnetic_order": "antiferromagnetic"}, "notes_on_the_results": {"notes": ["In this calculation it is an insulator. The moments on O2 (0.26 μB) and O3 (0.28 μB) count as induced, and not as spins. Induced moments are by Hirshfeld's partitioning.", "All of one atom's couplings add up to: Fe +207 meV. In such a sum each counts as positive where it favours this order. The model fades them out between 7 and 14 Å, and each sum is of the faded ones, though the chief couplings are given whole. In the model, parallel spins lie 207 meV per spin above this order, with the structure held.", "In the model this order is stable against every small turn, so no spiral, canting or other order lies lower.", "In one direction its order has next to no stiffness, since its layers or chains are hardly coupled or since couplings cancel, and a lone layer or chain of such spins never quite orders. So the Monte Carlo's figure is only an estimate: the temperature at which the order spreads across the finite sample that was simulated, or across one of its layers. Whether and where the real crystal orders would depend on its anisotropy and on quantum fluctuations, which are left out.", "The response is on a k-mesh of 45 points, with a smearing of 0.05 eV.", "For Cr, Mn, Fe and Ni, r²SCAN's couplings are usually too strong (judging by Alaei et al., arXiv:2504.15764). Classical spins order too low, which partly hides that in the temperature."]}, "run_times": {"this_property": ["r²SCAN single point (48 atoms, 24 k-points, spin-polarised, light settings): 22 s on 16 vCPUs (AMD EPYC).", "r²SCAN single point with exchange couplings (48 atoms, 45 k-points, spin-polarised): 12 min on 16 vCPUs (Intel Xeon).", "UppASD, classical Heisenberg Monte Carlo temperature scan with the model's ground state and spin waves (8 spins and 424 couplings per cell, supercells of some thousands of spins): 5.7 min on 2 vCPUs (AMD EPYC).", "UppASD, classical Heisenberg Monte Carlo temperature scan with the model's ground state and spin waves, repeated with runs 16 times as long (8 spins and 424 couplings per cell, supercells of some thousands of spins): 21 min on 4 vCPUs (AMD EPYC).", "Together these used 4.9 vCPU-hours."]}}